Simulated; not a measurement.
{"formula": "InP", "space_group": "F-43m", "property": "a dopant's or impurity's charge states, levels and formation energy", "of": {"defect": "interstitial F"}, "series": ["Guests between the atoms in InP (F-43m)", "F between the atoms in different crystals"], "results": {"r²SCAN+rVV10": {"method": {"name": "r²SCAN+rVV10 supercell at one k-point, searched from several starting structures in PBEsol, corrected for its size, and set against HSE06's band edges, with the energies of the states that are stable or nearly so from a larger supercell of 128 atoms at four k-points", "program": "VASP 6.6.1 for the supercells and the alignment of the band edges, and our DFT code for the host's permittivities, gap in HSE06 and competing phases, with our own scripts for the search, the relaxations and the size correction", "known_error": "As it's run here, against 10 measured levels of interstitials (all in Si or Ge), this method was 0.08 eV off on average, or 7% of the gap (18% at worst), where guessing mid-gap is 27% off. Any that it didn't find in the gap (2) count as at its edge. That passed our mark. The tests of the method as it's run here weren't blind: the calculation, and our rules for which values count, were refined after results on those cases had been seen, though nothing was fitted to them. Formation energies were checked only for 8 interstitial 3d metals in Si, and were 0.43 eV (16%) from measured ones on average, and mostly too low.", "formation_energies": "They are VASP's, all raised by 0.02 eV, which is our DFT code's difference from it on single points at a charge of −1, each with its own elements. That is because VASP's PAW files here are lighter."}, "values": {"host_band_gap_in_HSE06_eV": 1.42, "stable_charges": [1, -1], "transition_levels": [{"charges": "+1/-1", "above_valence_band_eV": 0.15, "below_conduction_band_eV": 1.27}], "formation_energy_with_fermi_level_at_valence_band_top_eV": {"+1": 1.35, "-1": 1.65}, "formation_energy_with_fermi_level_in_mid_gap_eV": 0.94, "growth_for_these_energies": {"favours_the_defect": "most", "chemical_potentials_from_elements_at_0_K_eV": {"F": -3.55}, "in_equilibrium_with": ["elemental P", "solid InF₃ from the Materials Project"]}}, "bader_charges": {"method": "Bader's partition of r²SCAN+rVV10's density in our DFT code, on VASP's structures and spins, in units of e. They are usually much smaller than formal charges.", "by_the_cell's_charge": {"+1": {"guest": -0.85, "nearest_neighbours": [{"element": "P", "count": 1, "mean_charge": 0.03, "in_the_perfect_crystal": -0.97}]}, "−1": {"guest": -0.85, "nearest_neighbours": [{"element": "In", "count": 4, "mean_charge": 1.1, "in_the_perfect_crystal": 0.97}]}}}, "second_code": {"method": "Our DFT code repeated the stable states in r²SCAN+rVV10 as single points on VASP's structures and spins, with its own PAW files and its own energies of the elements. It then searched each for a lower electronic state, with the spin free and the atoms held. The structures, the band edges, any change in a larger supercell and any hydrogen-like estimate are taken from the first calculation, so those aren't checked.", "levels_above_valence_band": {"(+1/−1)": {"VASP_eV": 0.15, "dft_eV": 0.16, "difference_as_percent_of_the_gap": 0.4}}, "formation_energy_from_the_elements_in_mid_gap": {"VASP_eV": -2.63, "dft_eV": -2.6, "difference_as_percent": 0.8}, "search_by_charge": {"+1": "It found no state more than 0.05 eV lower.", "−1": "It found no state more than 0.05 eV lower."}}}, "HSE06": {"method": {"name": "HSE06 supercell at one k-point, with the atoms relaxed from where r²SCAN+rVV10 left them after a search in PBEsol, and corrected for its size, with r²SCAN+rVV10's changes of energy in a larger supercell of 128 atoms at four k-points", "program": "Our DFT code, after the semilocal runs in VASP 6.6.1, with our own scripts for the search, the relaxations and the size correction", "known_error": "As it's run here, against 9 measured levels of interstitials (all in Si or Ge), this method was 0.13 eV off on average, or 12% of the gap (28% at worst), where guessing mid-gap is 26% off. Any that it didn't find in the gap (2) count as at its edge. That missed our pass mark, since it lacked over a fifth of the levels. It gave no value for 1 more. The tests of the method as it's run here weren't blind: the calculation, and our rules for which values count, were refined after results on those cases had been seen, though nothing was fitted to them."}, "values": {"host_band_gap_eV": 1.42, "stable_charges": [1, -1], "transition_levels": [{"charges": "+1/-1", "above_valence_band_eV": 0.31, "below_conduction_band_eV": 1.11}]}}, "DD-RSH-CAM": {"method": {"name": "DD-RSH-CAM supercell at one k-point, with the atoms relaxed from where r²SCAN+rVV10 left them after a search in PBEsol, and corrected for its size, with r²SCAN+rVV10's changes of energy in a larger supercell of 128 atoms at four k-points", "program": "Our DFT code, after the semilocal runs in VASP 6.6.1, with our own scripts for the search, the relaxations and the size correction", "known_error": "As it's run here, against 9 measured levels of interstitials (all in Si or Ge), this method was 0.23 eV off on average, or 20% of the gap (54% at worst), and mostly too high, where guessing mid-gap is 26% off. Any that it didn't find in the gap (2) count as at its edge. That missed our pass mark, since it lacked over a fifth of the levels. It gave no value for 1 more. The tests of the method as it's run here weren't blind: the calculation, and our rules for which values count, were refined after results on those cases had been seen, though nothing was fitted to them."}, "values": {"host_band_gap_eV": 1.45, "stable_charges": [1, -1], "transition_levels": [{"charges": "+1/-1", "above_valence_band_eV": 0.36, "below_conduction_band_eV": 1.09}]}}}, "agreement": "The functionals r²SCAN+rVV10, HSE06 and DD-RSH-CAM agree that this defect can turn positive (a donor level) or negative (an acceptor level), and that it is stable at a charge of +1 and −1. A level counts here however deep it is, and needn't dope the crystal. The one level that can be compared is (+1/−1): r²SCAN+rVV10, HSE06 and DD-RSH-CAM put it 11%, 22% and 25% of the way up their gaps, and differ by 14% of the gap. These results aren't independent: the hybrids start from r²SCAN+rVV10's structures and spins, or from each other's, and try no other charge, and r²SCAN+rVV10 takes HSE06's band edges.", "formation_energy_from_the_elements_in_mid_gap": {"about": "The guest comes from its element at 0 K, and any atom that it replaces returns to its own, so no compound limits their chemical potentials. The Fermi level is in the middle of HSE06's gap, and each method has its own lowest charge there. The elements have r²SCAN's structures and magnetic orders in each method, but for weak moments and moves worth under 0.05 eV, and any change that r²SCAN found in a larger supercell is added in each. Unless it's noted otherwise, the r²SCAN and rev-vdW-DF2 values are VASP's, shifted by our DFT code's difference from it on single points in r²SCAN. The HSE06 value comes from the same code and supercells as its levels, with no dispersion forces. The rev-vdW-DF2 value comes from single points in VASP on r²SCAN's structures and spins, at each charge within 0.5 eV of the lowest in r²SCAN. HSE06's and rev-vdW-DF2's formation energies haven't been checked against measurements.", "r²SCAN+rVV10": {"program": "VASP, shifted towards our DFT code", "charge": -1, "energy_eV": -2.6}, "HSE06": {"program": "our DFT code", "charge": -1, "energy_eV": -2.12, "by_charge_with_fermi_level_at_valence_band_top_eV": {"+1": -2.04, "−1": -1.42}}, "rev-vdW-DF2": {"program": "VASP, shifted towards our DFT code", "charge": -1, "energy_eV": -2.42}, "agreement": {"on_the_sign": "they agree", "spread_eV": 0.48, "spread_as_percent_of_the_mean_size": 20}}, "explaining_quantities": {"about": "These are for the first supercell, and the charges that came out stable, except those whose energy is only an estimate. Each functional relaxes from the last one's structure, and stops once it's predicted to gain under 8 meV more (16 in r²SCAN, after its first step), so distances may be a few hundredths of an Å off its own minimum, or still the last one's. One k-point can split bonds that should be equal, by as much as 6% for a soft centre in a narrow gap, and so a splitting of that size doesn't show a real distortion. A guest's move off its site may be false too. Orbitals are Kohn–Sham ones at the supercell's one k-point, which misses the band edges, and count from that functional's own valence-band top with no correction for the cell's charge, so they aren't transition levels. The nearest atoms needn't all be bonded.", "host_band_edges_on_r²SCAN+rVV10's_structure_with_the_mean_potentials_aligned": {"r²SCAN+rVV10": {"valence_band_top_eV": 0.0, "conduction_band_bottom_eV": 1.07}, "HSE06": {"valence_band_top_eV": -0.24, "conduction_band_bottom_eV": 1.18}}, "host_static_permittivity_in_r²SCAN_principal_values": [12.5, 12.5, 12.5], "r²SCAN+rVV10": {"moments_and_shares": "within VASP's atomic spheres", "by_charge": {"+1": {"no_atom_moved_in_this_functional": true, "nearest_atoms_Å": {"P": [1.71, 3.25], "In": [2.22, 3.02]}, "largest_move_of_a_host_atom_Å": 0.72, "the_cell's_moment_μB": 0, "highest_filled_orbital": {"eV": -0.2, "percent_on_the_guest": 0}, "lowest_empty_orbital": {"eV": 1.92, "percent_on_the_guest": 10}}, "-1": {"no_atom_moved_in_this_functional": true, "nearest_atoms_Å": {"In": [2.39, 2.4, 2.42, 2.43]}, "largest_move_of_a_host_atom_Å": 0.15, "the_cell's_moment_μB": 0, "highest_filled_orbital": {"eV": -0.05, "percent_on_the_guest": 0}, "lowest_empty_orbital": {"eV": 2.17, "percent_on_the_guest": 0}}}}, "HSE06": {"moments_and_shares": "Hirshfeld's and Voronoi's, in our DFT code", "by_charge": {"+1": {"nearest_atoms_Å": {"P": [1.71, 3.25], "In": [2.21, 3.01]}, "largest_move_of_a_host_atom_Å": 0.71, "the_cell's_moment_μB": 0, "highest_filled_orbital": {"eV": -0.25, "percent_on_the_guest": 0}, "lowest_empty_orbital": {"eV": 2.41, "percent_on_the_guest": 1}}, "-1": {"nearest_atoms_Å": {"In": [2.4, 2.4, 2.43, 2.44]}, "largest_move_of_a_host_atom_Å": 0.14, "the_cell's_moment_μB": 0, "highest_filled_orbital": {"eV": -0.1, "percent_on_the_guest": 0}, "lowest_empty_orbital": {"eV": 2.62, "percent_on_the_guest": 0}}}}, "DD-RSH-CAM": {"moments_and_shares": "Hirshfeld's and Voronoi's, in our DFT code", "by_charge": {"+1": {"nearest_atoms_Å": {"P": [1.67, 3.26], "In": [2.17, 3.01]}, "largest_move_of_a_host_atom_Å": 0.68, "the_cell's_moment_μB": 0, "highest_filled_orbital": {"eV": -0.25, "percent_on_the_guest": 0}, "lowest_empty_orbital": {"eV": 2.51, "percent_on_the_guest": 0}}, "-1": {"nearest_atoms_Å": {"In": [2.39, 2.39, 2.43, 2.43]}, "largest_move_of_a_host_atom_Å": 0.15, "the_cell's_moment_μB": 0, "highest_filled_orbital": {"eV": -0.1, "percent_on_the_guest": 0}, "lowest_empty_orbital": {"eV": 2.7, "percent_on_the_guest": 0}}}}}, "structure": {"host": {"relaxed_in": "r²SCAN+rVV10", "relaxed_by": "our DFT code", "cell": {"a": 5.886}, "sites": [["In", "4a", 0, 0, 0], ["P", "4c", 0.25, 0.25, 0.25]], "starting_structure": "a measured one from the Crystallography Open Database"}, "defect_in_r²SCAN+rVV10": {"supercell_vectors_Å": [[-8.829, 0.0, 8.829], [0.0, 8.829, 8.829], [-8.829, 8.829, 0.0]], "the_16_nearest_atoms_from_the_guest_by_charge_Å": {"+1": [["P", -1.33, -0.74, 0.79], ["In", 0.81, 1.5, -1.41], ["In", 0.38, -2.07, 2.16], ["P", 1.96, -0.4, -2.57], ["P", 1.95, 2.65, 0.49], ["In", -2.63, -1.92, -1.07], ["In", -2.59, 1.15, 1.99], ["P", -1.16, 2.55, -2.49], ["P", 1.83, -3.33, 0.49], ["P", 1.82, -0.4, 3.41], ["In", 3.31, -1.84, -0.95], ["In", 3.31, 1.04, 1.93], ["P", -1.06, -3.32, -2.48], ["P", -1.05, 2.57, 3.4], ["In", 0.37, -1.83, -3.97], ["In", 0.38, 4.07, 1.92]], "-1": [["In", 1.38, 1.38, 1.38], ["In", -1.38, 1.38, -1.39], ["In", 1.39, -1.41, -1.4], ["In", -1.4, -1.41, 1.4], ["P", 0.0, 3.01, 0.0], ["P", -3.01, -0.01, 0.0], ["P", 0.0, -0.02, 3.01], ["P", 3.02, -0.01, -0.01], ["P", 0.0, -0.01, -3.02], ["P", 0.0, -3.02, 0.0], ["In", -1.47, 1.46, 4.43], ["In", -1.48, 4.43, 1.47], ["In", -4.44, 1.46, 1.47], ["In", 1.48, 4.43, -1.48], ["In", 4.43, -1.48, 1.47], ["In", 1.48, -1.48, 4.43]]}}}, "notes": {"on all the methods": ["Charges from +1 to −1 were calculated, in a supercell of 54 atoms whose images lie 12.5 Å apart. There, at one mean-value k-point, away from Γ, VASP relaxed 38 defect structures with PBEsol, and then, with r²SCAN+rVV10, the best at each charge that the defect held. A relaxation stops, often at its first step in the second functional, once it is predicted to gain under 4 meV more in the first or 8 meV in the second (16 after its first step), and that gain is counted. One that runs out of steps may have up to 50 meV left. The size correction (after Kumagai and Oba) uses a static permittivity of 12.5. Of the structures in PBEsol, 24 began from random places, at charges of +1 and −1, and three of these came to no usable end. Where PBEsol left other forms near the best there, the lowest few were relaxed in r²SCAN+rVV10 too. Last, one in PBEsol began from the best structure of a nearby charge. That stage, with its finds carried to nearby charges, lowered the first supercell's own state by 0.44 eV at +1. Since the first supercell's size can decide between close structures, one more of them, at a charge of +1, was relaxed in r²SCAN+rVV10 in a larger one too. No clearly lower state came of that.", "Only its likeliest places and some random ones were calculated, so a lower one may have been missed.", "A guest that takes a host atom's site, and leaves that atom between the others, can count as this defect too, but the search often misses such forms. The values aren't compared with those of the two as separate defects, which may cost less.", "Only the nearest neighbours are listed, so longer bonds may be left out.", "Every value leaves out spin–orbit coupling, which in r²SCAN+rVV10 narrows the host's gap by 0.03 eV (3%).", "The host was relaxed with its symmetry kept. On a coarser k-mesh that both codes took, VASP's gap with the supercell's PAW files differs from our DFT code's in HSE06 by −0.004 eV (−0.2%), and in DD-RSH-CAM by −0.016 eV (−1.1%).", "DD-RSH-CAM's share of exact exchange comes from the electronic permittivity in r²SCAN, and wasn't made self-consistent. Fitted to the screening in the random-phase approximation on r²SCAN's bands, its inverse range is 1.20 Å⁻¹.", "The search can still miss a lower structure. In 91 settled defects of a random sample, twelve further random starting structures at each charge that they held lowered the least energy at some Fermi level by over 0.1 eV in 11, in r²SCAN's first supercell. The median of those falls was 0.4 eV (17% of the gap), and the largest 1.9 eV. Counting unstable charges too, 27 of 424 states fell by over 0.1 eV. This record's values include no such further random structures.", "At a charge of +1, the stage with random starts replaced the search's earlier state, for a gain of under 0.5 eV. That earlier state may not have gone on to any larger supercell or hybrid, where it could be the lower. ", "To scale any error here, 0.1 eV is 7.1% of this crystal's gap in HSE06. The tests and other runs of ours that the methods' notes cite mostly used earlier builds of the programs."], "on r²SCAN+rVV10": ["Aligned by the mean electrostatic potential, HSE06's valence-band top lies 0.24 eV below r²SCAN+rVV10's, and its conduction-band bottom 0.11 eV above r²SCAN+rVV10's, whose gap is 1.07 eV with the supercell's settings. Unless it is said below, a deep level stays put while those edges move, so its depth changes by that edge's shift.", "With r²SCAN+rVV10, VASP also relaxed the states that are stable or nearly so in a larger supercell, of 128 atoms whose images lie 16.6 Å apart, and corrected them likewise. That changed their energies by +0.18 eV at +1 and −0.02 eV at −1. In that cell they and the perfect crystal were last relaxed with four k-points in place of one, which by itself changed their energies by up to 0.09 eV. The results include those changes, while the structures are the first cell's. Any other charge takes the change of the nearest one that was repeated. Counting from the valence-band top, the first cell alone gave (+1/−1) at 0.25 eV. A still larger cell might move (+1/−1) by up to as much again, either way.", "The level (+1/−1) takes more than one electron at once (negative U), and there the charge 0 lies 0.10 eV higher by a hydrogen-like estimate.", "At a charge of −1, it has 4 In at 2.39 to 2.43 Å. At a charge of +1, it has 1 P at 1.71 Å, and one In atom has moved 0.7 Å away from it.", "From its element at 0 K, whatever else that would form, it costs 3.55 eV less.", "F₂ is taken as no richer than at 1000 K and 1 bar, and all else is at 0 K.", "The chemical potentials rest on energies at 0 K in r²SCAN+rVV10, by our DFT code, of the elements, the host and any competing phases, each relaxed within its symmetry and searched for lower magnetic states in small cells. Those phases were picked from lists of known and predicted crystals by earlier calculations and learned potentials' estimates, so one may have been missed. Unmeasured cells that seem to be only the host with a little of the guest weren't counted."], "on HSE06": ["Our DFT code then relaxed the perfect cell and two of the defect's structures in HSE06, on the same lattice but without dispersion forces. The perfect cell's atoms hardly moved. The valence-band top is the perfect cell's highest level, moved by HSE06's step from its k-point to the true top, and the gap of 1.4 eV is HSE06's by our DFT code.", "At each structure's end our DFT code searched for a lower electronic state, with the net spin free. The atoms were held in that search, so it can miss a state that is lower only once they have moved. For the states that count it found none more than 0.03 eV lower.", "With r²SCAN+rVV10, VASP also relaxed the states that are stable or nearly so in a larger supercell, of 128 atoms whose images lie 16.6 Å apart, and corrected them likewise. That changed their energies by +0.18 eV at +1 and −0.02 eV at −1. In that cell they and the perfect crystal were last relaxed with four k-points in place of one, which by itself changed their energies by up to 0.09 eV. HSE06 wasn't run in that cell, and its energies at those charges are given the same changes. A still larger cell might move a level by up to as much again, either way. Any other charge takes the change of the nearest one that was repeated.", "As the Fermi level rises through the gap, the defect's charge goes from +1 to −1. (+1/−1) lies 0.31 eV above the valence-band top and 1.11 eV below the conduction-band bottom. It takes more than one electron at once (negative U), and there the charge 0 lies 0.26 eV higher by a hydrogen-like estimate.", "Counting from the valence-band top, the study from r²SCAN+rVV10's energies, in the same gap, has (+1/−1) at 0.15 eV.", "At a charge of −1, it has 4 In at 2.40 to 2.44 Å. At a charge of +1, it has 1 P at 1.71 Å, and one In atom has moved 0.7 Å away from it.", "The defect's own relaxation in HSE06 gained 0.02 eV at +1 and 0.01 eV at −1."], "on DD-RSH-CAM": ["Our DFT code then relaxed the perfect cell and two of the defect's structures in DD-RSH-CAM, on the same lattice but without dispersion forces. The perfect cell's atoms hardly moved. The valence-band top is the perfect cell's highest level, moved by DD-RSH-CAM's step from its k-point to the true top, and the gap of 1.5 eV is DD-RSH-CAM's by our DFT code. DD-RSH-CAM's share of exact exchange falls from 100% at short range to 10% at long range, which is the inverse of the crystal's electronic permittivity, and is half way between at 0.4 Å.", "At each structure's end our DFT code searched for a lower electronic state, with the net spin free. The atoms were held in that search, so it can miss a state that is lower only once they have moved. For the states that count it found none more than 0.03 eV lower.", "With r²SCAN+rVV10, VASP also relaxed the states that are stable or nearly so in a larger supercell, of 128 atoms whose images lie 16.6 Å apart, and corrected them likewise. That changed their energies by +0.18 eV at +1 and −0.02 eV at −1. In that cell they and the perfect crystal were last relaxed with four k-points in place of one, which by itself changed their energies by up to 0.09 eV. DD-RSH-CAM wasn't run in that cell, and its energies at those charges are given the same changes. A still larger cell might move a level by up to as much again, either way. Any other charge takes the change of the nearest one that was repeated.", "As the Fermi level rises through the gap, the defect's charge goes from +1 to −1. (+1/−1) lies 0.36 eV above the valence-band top and 1.09 eV below the conduction-band bottom. It takes more than one electron at once (negative U), and there the charge 0 lies 0.32 eV higher by a hydrogen-like estimate.", "Counting from the valence-band top, the study from r²SCAN+rVV10's energies, in HSE06's gap of 1.4 eV, has (+1/−1) at 0.15 eV. That puts (+1/−1) 1.27 eV below HSE06's conduction-band bottom.", "At a charge of −1, it has 4 In at 2.39 to 2.43 Å. At a charge of +1, it has 1 P at 1.67 Å.", "The defect's own relaxation in DD-RSH-CAM gained 0.05 eV at +1 and 0.00 eV at −1."]}, "run_times": ["HSE06 single point, with a search for lower states, in our DFT code (54 atoms): 12 s on one H200.", "HSE06 relaxation, with a search for lower states, in our DFT code, 3 runs (54 to 55 atoms): 10 to 14 s each on one H200.", "HSE06 band edges of the host in our DFT code (2 atoms): 9 s on 16 vCPUs (Intel Xeon).", "DD-RSH-CAM single point, with a search for lower states, in our DFT code (54 atoms): 23 s on one H200.", "DD-RSH-CAM relaxation, with a search for lower states, in our DFT code, 3 runs (54 to 55 atoms): 11 to 25 s each on one H200.", "DD-RSH-CAM band edges of the host in our DFT code (2 atoms): 11 s on 16 vCPUs (AMD EPYC).", "HSE06 single point of a reference in our DFT code (2 atoms): 5 s on 8 vCPUs (AMD EPYC).", "r²SCAN+rVV10 single point, with a search for lower states, in our DFT code, 3 runs (54 to 55 atoms): 87 to 104 s each on 8 vCPUs (AMD EPYC, Intel Xeon).", "r²SCAN+rVV10 single point of a reference in our DFT code (2 atoms): 4 s on 8 vCPUs (AMD EPYC)."]}